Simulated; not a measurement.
{"formula": "WO2F", "space_group": "Pc", "property": "relaxed structure and formation energy", "method": {"name": "r²SCAN+U (U = 3 eV on W)", "program": "dft", "known_error": "On oxides and halides with a U in our tests, it missed measured formation enthalpies by 0.03 eV per atom and volumes by 1% on average. Its competing phases and elements may have used any of our builds. Put on one zero, their energies agreed within 0.13 meV per atom in nine of ten, but about one magnetic run in fifty ended in another state."}, "notes": ["The values with spin–orbit coupling rest on a further run, with no atom moved and the spins started along c. All the others leave it out.", "The hull is built from a list of measured and predicted phases of these elements, in the same method. Most of those were relaxed by a learned potential and then loosely by DFT, which in a few left the potential's cell as it was.", "The energies of the metals with a U, and of O₂, F₂ and Cl₂, each have a shift that is fitted to measured formation enthalpies.", "In our tests on fluorides of Cr and Co, the method favoured the metal's higher valence by about 0.2 eV per metal atom, which bears on the energy above the hull.", "A label such as W1 counts that element's sites, in the structure's order.", "The formation energy is relative to W's fitted energy, O₂'s fitted energy and F₂'s fitted energy.", "Its gap is called direct or indirect in the zone of the magnetic cell, which is twice as large as the crystal's primitive cell and folds its bands.", "The formation energy isn't corrected for spin–orbit coupling.", "The gap in r²SCAN+U may be too narrow, but a U on Mo or W can also open a gap in a crystal that is really a metal.", "The magnetic orders were compared without spin–orbit coupling, which is strong on W, and can change which is lowest.", "r²SCAN+U can choose the wrong magnetic order, or give one to a crystal that really has none.", "A U can give moments to a compound with one d electron that really has none, as it does the metal SrVO₃, and VO₂, whose ions really pair.", "With a U, an order of the d orbitals can distort a crystal far more than it really does."], "caution": "Some of these results are doubtful; see the notes after them.", "values": {"formation_energy_eV_per_atom": -2.342, "energy_above_hull_meV_per_atom": 0, "band_gap_eV": 0.89, "gap_is_direct": false, "least_direct_gap_eV": 0.93, "density_g_per_cm3": 6.73, "volume_Å3_per_atom": 14.49, "magnetic_order": "antiferromagnetic", "kind_of_order_is_decided_in_this_method": true, "net_moment_μB_per_formula_unit": 0.0, "band_gap_with_spin_orbit_eV": 0.73, "dimensions_of_bonding": 3, "is_polar": true, "nearest_neighbours_Å": {"W–O": 1.78, "W–F": 2.06}, "neighbours": {"W1 and W2": "4 O at 1.78 to 1.96 Å and 2 F at 2.06 to 2.13 Å [WO₄F₂ octahedron, uneven bonds, angles 80 to 100°]", "O1, O2, O3 and O4": "2 W at 1.78 to 1.96 Å (165 to 179° apart)", "F1 and F2": "2 W at 2.06 to 2.13 Å (162 to 170° apart)"}, "shortest_distances_of_other_pairs_Å": {"W–W": 3.71}, "lowest_mixture_of_other_formulas": [{"formula": "W5O12F3", "space_group": "P-1", "share_of_atoms": 0.758, "formation_energy_eV_per_atom": -2.295, "structure_is_by_analogy": true}, {"formula": "WOF3", "space_group": "P2_12_12_1", "share_of_atoms": 0.227, "formation_energy_eV_per_atom": -2.597, "structure_is_from": "the Materials Project"}, {"formula": "W", "share_of_atoms": 0.015}], "energy_above_that_mixture_meV_per_atom": -13}, "structure": {"cell": {"a": 5.536, "b": 5.561, "c": 9.344, "beta": 126.29}, "sites": [["W", "2a", 0, 0.2233, 0], ["W", "2a", 0.4446, 0.2761, 0.4994], ["O", "2a", 0.1778, 0.0429, 0.4987], ["O", "2a", 0.2297, 0.25, 0.2543], ["O", "2a", 0.2395, 0.4558, 0.9977], ["O", "2a", 0.7143, 0.2511, 0.7456], ["F", "2a", 0.6878, 0.0219, 0.0011], ["F", "2a", 0.7453, 0.4992, 0.0024]], "relaxed_in": "r²SCAN+U (U = 3 eV on W)", "before_relaxation": {"source": "a calculated one from the Alexandria database", "space_group": "Cc", "cell": {"a": 9.271, "b": 5.505, "c": 5.645, "beta": 125.06}, "sites": [["W", "4a", 0, 0.2251, 0], ["O", "4a", 0.0191, 0.0554, 0.7235], ["O", "4a", 0.2415, 0.3095, 0.2559], ["F", "4a", 0.4623, 0.0481, 0.7653]]}}, "notes_on_the_results": {"notes": ["DFT reaches this structure both by itself and after a learned potential has taken the relaxation's first steps. No distortion of lower symmetry was looked for, except any that an order of spins or orbitals brings, so the crystal may be unstable against one.", "The crystal's structure is within 0.1 Å of space group Pmn2_1.", "The crystal's relaxation began in space group Cc with 8 atoms in the primitive cell, and didn't keep that symmetry.", "Through its 4 O and 2 F, each W shares corners with 6 W (W–O/F–W 162 to 179°).", "Another structure of this formula, one from the Materials Project in space group Imm2, lies 3 meV per atom above the crystal, which counts as a tie, and has nearly the same volume.", "The lowest calculated mixture of competing phases rests on the fitted energy of W, with which that metal's compounds are usually off by 0.1 eV for each of its atoms, and seldom by over 0.3. Alloys and other metal-rich compounds of W are left out in r²SCAN+U, and one of them might lower the mixture.", "Against the structure on which the magnetic orders were first compared, the lowest one's relaxation shifts atoms by up to 0.32 Å.", "Occupations of the d shells' natural orbitals, out of 1 for each spin, with U = 3 eV on W: W1, majority 0.80, 0.38, 0.35, 0.33, 0.32 and minority 0.34, 0.33, 0.30, 0.29, 0.22; W2, majority 0.90, 0.41, 0.40, 0.35, 0.29 and minority 0.34, 0.31, 0.28, 0.27, 0.17.", "The electrons with a U may settle in several states, and this is the lowest that a search found in this cell. The orbitals with a U have less symmetry than the starting structure, and the atoms were free to follow.", "Its band edges weren't searched for again with spin–orbit coupling, so its gap with that may be too wide."]}, "run_times": {"relaxation_and_ground_state": ["The learned potential PET-MAD, first guess at the structure, which DFT may not use (8 atoms): 14 s on 4 vCPUs (AMD EPYC).", "r²SCAN+U single point, 4 runs (8 atoms, 75 k-points, spin-polarised): 22 to 26 s each on 4 vCPUs (AMD EPYC), summing to 97 s.", "r²SCAN+U single point, 3 runs (spin-polarised, light settings): from 28 s (16 atoms, 108 k-points) to 6.7 min (32 atoms, 54 k-points) on 16 vCPUs (AMD EPYC), summing to 8.4 min.", "r²SCAN+U search for the lowest filling of the orbitals, 4 runs (spin-polarised, light settings): from 42 s to 85 s (both of those: 8 atoms, 3×3×3 k-mesh) on 4 vCPUs (AMD EPYC), summing to 4.2 min.", "r²SCAN+U relaxation, 15 runs: from 15 s (8 atoms, 7×7×7 k-mesh, 8 steps) to 5.6 min (32 atoms, 80 k-points, spin-polarised, 18 steps) on 16 vCPUs (AMD EPYC), summing to 24 min.", "r²SCAN+U single point, 13 runs (8 atoms): from 12 s (6×6×6 k-mesh, light settings) to 63 s (72 k-points, spin-polarised) on 4 vCPUs (AMD EPYC), summing to 5.0 min.", "r²SCAN+U single point, 22 runs (spin-polarised, light settings): from 10 s (32 atoms, 12 k-points) to 61 s (32 atoms, 96 k-points) on 16 vCPUs (AMD EPYC), summing to 7.8 min.", "r²SCAN+U relaxation (8 atoms, 5×5×5 k-mesh, spin-polarised, 8 steps): 62 s on 16 vCPUs (AMD EPYC).", "r²SCAN+U single point with band energies, 3 runs (32 atoms, spin-polarised): from 28 s (36 k-points, bands at 11 k-points) to 3.9 min (100 k-points, bands at 198 k-points) on 16 vCPUs (AMD EPYC), summing to 6.7 min.", "r²SCAN+U+SOC single point with band energies (32 atoms, 36 k-points, bands at 11 k-points): 70 s on 16 vCPUs (AMD EPYC).", "Together these used 14 vCPU-hours."]}}